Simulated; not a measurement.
{"film": "amorphous InGaZnO₄ of low density (5.53 g/cm³)", "defect": "one H in an oxygen vacancy", "method": "Plane-wave PAW DFT in VASP 6.6.1, with the potentials In_d, Ga_d_GW, Zn, O and H, at 450 eV, in a periodic amorphous cell of about 72 metal atoms, made self-consistent at the one k-point (¼, ¼, ¼). Each run begins with a rough one in PBEsol, which in a charged cell gives a BRMIX warning, as it starts from neutral atoms. Every run is a single point at a structure that r²SCAN relaxed in our DFT code, in a cell that a learned potential had quenched. A defect's structure is a minimum from a search about one site. It needn't be the lowest there, nor its charge the stable one. The cell has one defect for about 100 O, and a uniform background cancels any charge. Its O are matched to the perfect film's by the least movement, which also names any vacant site, and a distance from the defect is from the nearest of that site and its H. r²SCAN and LAK are meta-GGAs, and HSE06 is a screened hybrid. A quadrupole coupling, as NMR sees it, is C_Q = eQV_zz/h, where V_zz is the largest principal value in size of the electric field gradient at the nucleus, with the atoms at rest and no spin. η is that tensor's asymmetry, from 0 to 1, and near 1 the sign of C_Q means little. Q is 2.85783 for ²H, −25.58 for ¹⁷O, 772 for ¹¹⁵In, 107 for ⁷¹Ga and 122 for ⁶⁷Zn, in mb (Pyykkö, Mol. Phys. 116, 1328, 2018), the last good to 8%. The cores are frozen, so their polarisation is left out. The atoms described are any H, any hydroxyl's O, the nearest metal to any H on metal and, where electrons are trapped, the nearby metal or pair of metals whose spheres gain most s electrons in r²SCAN. Beside an H, those must also match the metals that hold the electrons in our DFT code. If that leaves no O or no metal, the most changed one is added, which is that within 4 Å whose 1s level the defect moves most, up or down. In, Ga and Zn count as bonded to O within 2.65, 2.35 and 2.5 Å, and to H within 2.45, 2.2 and 2.25, and H to O within 1.3.", "film's_making": "The film is modelled by 8 cubic, periodic and stoichiometric cells of 168 atoms, with no surface and no hydrogen of their own. A learned potential cooled each from a melt, at 10 K/ps from 1,900 to 700 K, in a swollen box that it then released, which left it less dense, with wider voids. r²SCAN relaxed the cells to zero pressure, though a cube keeps a shear stress of about 1 GPa, and aged them: it put a vacancy (neutral, and +2) or a proton at each O, or a hydride beside each metal atom, relaxed, undid that and relaxed again, and kept any form that was over 0.04 eV lower with no O–O or metal–metal bond. A wider search can still find lower ones. A sputtered or ALD film isn't made so, and its structure may differ.", "known_errors": "Against PySCF's r²SCAN with all electrons in 11 small molecules, the gradients at In, Ga and Zn were on average 10 to 12% too small with the usual potentials, and 2 to 4% with semicore ones, which free the next s and p shells. With either they were about 4% too small at O, and 3% too large at H. In four cells of amorphous InGaZnO₄, semicore potentials raised In's by 10%, Ga's by 9% and Zn's by 4%. No value here is corrected for that. In five defects' cells with the usual potentials, a cutoff of 600 eV or four k-points moved an element's in r²SCAN by under 1% on average. No larger cell was tried, and no second code has repeated a film.", "lab_check": "Against seven measured couplings of Zn, Ga and O in crystalline oxides and hydroxides, r²SCAN's median miss was 20%, which misses our bar of 15%, LAK's 20% and HSE06's 18%. r²SCAN's were 20 to 26% too small at three Ga, 43% at the one Zn, and up to 17% too large at three O. With semicore potentials, which we tried afterwards, its median miss was 18%. We found none at In or H, or in a film.", "series": "Quadrupole couplings: single H atoms in oxygen vacancies in amorphous InGaZnO₄ of low density (5.53 g/cm³)", "cell": {"name": "cell 8, site 85", "atoms_with_no_defect": "In24 Ga24 Zn24 O96", "side_Å": 13.19, "film's_density_g/cm³": 5.53}, "charge": "−1", "hydrogen_is": "H on metal", "metals_about_the_vacant_site_in_the_perfect_film": "In2Zn", "atoms_within_4_Å_of_the_defect_or_described_below,_by_their_numbers_in_this_cell,_xyz_in_Å": "the vacant site: 0.46 0.23 0.25; H 167: 0.00 0.00 0.00; In 15: -0.24 -1.78 0.17; In 21: -0.35 1.87 -0.44; O 130: 1.03 1.95 1.21; Zn 57: 2.86 1.40 0.23; O 149: -1.77 -1.27 -1.69; O 152: 0.32 1.32 -2.40; O 135: -2.21 -1.33 1.17; O 72: 1.58 -2.35 1.15; Zn 61: -0.94 0.03 -3.00; O 127: -2.64 1.51 -0.92; O 116: 3.29 0.47 1.97; O 81: 0.42 -2.98 -1.48; In 12: -3.42 -0.57 -0.55; O 124: -1.78 2.75 1.33; In 16: 2.02 1.52 3.19; Zn 69: 2.90 -1.46 2.25; O 153: 3.83 0.14 -0.97; O 136: -1.48 0.63 3.28; O 118: 1.32 -0.73 3.77; Ga 41: -2.91 -0.26 2.56; O 110: -0.41 3.88 -0.93; O 138: -1.00 -3.69 0.93; Zn 56: 1.58 3.87 1.28; Ga 37: 2.90 3.43 -1.13", "about_this_form": ["A wider search in r²SCAN has since found a lower form at this site and charge.", "In r²SCAN this form's highest filled level lies over the conduction edge or within 0.3 eV of it, so in a larger cell the band may take its electrons.", "Its H is bonded as at charge +1, and metals nearby trap the two further electrons. Except in Ga-rich films with no In, such forms nearly always lie over their site's form at +1 in HSE06, even with the Fermi level at the conduction edge."], "nuclei": [{"nucleus": "²H of atom 167", "is": "an H on metal", "neighbours_(and_how_many_O_each_metal_has)": "In at 1.80 Å (5 O), In at 1.95 Å (5 O); nearest O at 2.52 and 2.75 Å", "C_Q_MHz": {"r²SCAN": 0.079, "LAK": 0.082, "HSE06": 0.081}, "η": {"r²SCAN": 0.06, "LAK": 0.06, "HSE06": 0.06}}, {"nucleus": "¹⁷O of atom 130", "is": "the most changed O within 4 Å", "neighbours_(and_how_many_O_each_metal_has)": "Zn at 2.00 Å (4 O), Zn at 2.15 Å (3 O), In at 2.15 Å (5 O), In at 2.25 Å (5 O)", "from_the_defect_Å": 2.05, "in_the_perfect_film": "Ga at 1.84 Å (4 O), Zn at 1.98 Å (4 O), Zn at 1.99 Å (4 O), In at 2.28 Å (6 O)", "moved_from_there_Å": 1.62, "in_the_perfect_film_in_r²SCAN": {"C_Q_MHz": -2.73, "η": 0.67}, "C_Q_MHz": {"r²SCAN": -2.93, "LAK": -2.75, "HSE06": -3.31}, "η": {"r²SCAN": 0.28, "LAK": 0.29, "HSE06": 0.28}}, {"nucleus": "¹¹⁵In of atom 15", "is": "the nearest metal to an H on metal", "neighbours": "O at 2.14, 2.16, 2.20, 2.25 and 2.45 Å; H at 1.80 Å; nearest metal Ga at 3.10 Å", "from_the_defect_Å": 1.8, "in_the_perfect_film": "O at 2.05, 2.17, 2.18, 2.21, 2.24 and 2.42 Å; nearest metal Ga at 3.12 Å", "moved_from_there_Å": 0.07, "in_the_perfect_film_in_r²SCAN": {"C_Q_MHz": -204, "η": 0.72}, "C_Q_MHz": {"r²SCAN": -237, "LAK": -234, "HSE06": -246}, "η": {"r²SCAN": 0.58, "LAK": 0.58, "HSE06": 0.57}}, {"nucleus": "⁷¹Ga of atom 37", "is": "a metal with a share of the trapped electrons", "neighbours": "O at 1.88, 1.92 and 1.95 Å; nearest metal Zn at 2.44 Å", "from_the_defect_Å": 4.25, "in_the_perfect_film": "O at 1.83, 1.84, 1.85 and 1.87 Å; nearest metal Zn at 2.73 Å", "moved_from_there_Å": 0.31, "s_electrons_gained_in_r²SCAN": 0.13, "in_the_perfect_film_in_r²SCAN": {"C_Q_MHz": -14.5, "η": 0.84}, "C_Q_MHz": {"r²SCAN": -25.4, "LAK": -26.6, "HSE06": -27.3}, "η": {"r²SCAN": 0.66, "LAK": 0.63, "HSE06": 0.63}}, {"nucleus": "⁶⁷Zn of atom 57", "is": "a metal with a share of the trapped electrons", "neighbours": "O at 1.99, 2.02 and 2.15 Å; nearest metal Ga at 2.44 Å", "from_the_defect_Å": 2.67, "in_the_perfect_film": "O at 1.95, 1.96, 1.98 and 1.99 Å; nearest metal Zn at 3.07 Å", "moved_from_there_Å": 0.89, "s_electrons_gained_in_r²SCAN": 0.08, "in_the_perfect_film_in_r²SCAN": {"C_Q_MHz": -14.0, "η": 0.78}, "C_Q_MHz": {"r²SCAN": 37.8, "LAK": 38.6, "HSE06": 38.9}, "η": {"r²SCAN": 0.11, "LAK": 0.14, "HSE06": 0.15}}], "other_atoms_within_4_Å": {"columns": "the atom (and its neighbours), its distance from the defect in Å, C_Q in MHz in the perfect film in r²SCAN, the same here in r²SCAN, LAK and HSE06, and η here in r²SCAN", "rows": ["In 21 (5 O and 1 H, was 6 O) 1.95 -311 249 247 261 0.50", "O 149 (In3Zn) 2.75 -2.03 -2.37 -2.10 -2.64 0.62", "O 152 (In2Zn) 2.76 4.11 4.52 4.15 4.78 0.70", "O 135 (In2Ga2) 2.83 2.56 -2.41 2.34 -2.51 0.98", "O 72 (InGaZn) 2.96 4.43 5.07 4.71 5.30 0.37", "Zn 61 (4 O) 3.15 -20.8 -21.2 -21.4 -22.2 0.35", "O 127 (In2Ga2) 3.18 1.69 1.76 1.69 1.76 0.06", "O 116 (InZn3) 3.32 3.05 2.12 1.91 2.27 0.42", "O 81 (In4) 3.35 2.14 2.60 2.52 2.68 0.52", "In 12 (6 O) 3.51 -155 -154 -151 -162 0.54", "O 124 (In3Ga) 3.54 -2.58 -2.46 -2.34 -2.56 0.28", "In 16 (5 O) 3.57 -278 383 375 400 0.93", "Zn 69 (5 O) 3.57 -15.2 -17.5 -17.8 -18.1 0.37", "O 153 (GaZn2) 3.59 5.61 5.28 4.89 5.44 0.52", "O 136 (InGa2) 3.62 5.82 5.56 5.12 5.83 0.02", "O 118 (InGa2Zn) 3.75 4.03 4.70 4.41 4.89 0.33", "Ga 41 (4 O) 3.88 19.0 19.2 19.1 19.8 0.50", "O 110 (In2Zn) 3.93 5.22 4.76 4.38 5.01 0.51", "O 138 (In2GaZn) 3.94 2.80 2.69 2.68 2.67 0.91", "Zn 56 (4 O) 3.95 22.9 -10.8 -11.1 -11.5 0.82"]}, "run_times": ["r²SCAN ground state, with core levels and field gradients, in VASP, 2 runs (168 atoms): 751 to 925 s each on 16 vCPUs (AMD EPYC).", "LAK ground state, with core levels and field gradients, in VASP (168 atoms): 980 s on 16 vCPUs (Intel Xeon).", "HSE06 ground state, with core levels and field gradients, in VASP (168 atoms): 2,871 s on 16 vCPUs (Intel Xeon)."]}